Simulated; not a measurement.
{"formula": "YAlWO6", "space_group": "P-31c", "property": "Bader charges", "method": {"name": "r²SCAN, with Bader's analysis of the density", "program": "our DFT code", "known_error": "In our tests on over 100 crystals, our DFT code's and VASP's mean charges of an element differed by 0.01 e in the median, and by about 0.3 e at most, in perchlorates, where our DFT code's match a calculation with all the electrons."}, "notes": ["A Bader charge is not an oxidation state: in a salt it's usually smaller, and in an alloy it also counts how the atoms share the space.", "Our own script averages the atoms' charges, and gives any maximum of the density on a bond between two like atoms of a non-metal or metalloid to those atoms.", "The values leave out spin–orbit coupling.", "The remaining notes are on the crystal's structure and ground state.", "In a wide-gap oxide of Ti, V, Nb, Ta, Mo or W, the gap in r²SCAN is typically 0 to 15% below the measured edge of absorption, by our tests."], "structure": {"cell": {"a": 5.009, "c": 9.733}, "sites": [["Y", "2b", 0, 0, 0], ["Al", "2c", "1/3", "2/3", 0.25], ["W", "2d", "2/3", "1/3", 0.25], ["O", "12i", 0.0024, 0.3674, 0.1421]], "relaxed_in": "r²SCAN", "starting_structure": "a calculated one from the Alexandria database"}, "values": {"mean_charges_e": {"Y": 2.36, "Al": 2.6, "W": 3.17, "O": -1.35}, "mean_basin_volumes_Å3": {"Y": 12.8, "Al": 3.1, "W": 8.5, "O": 13.6}}, "ground_state": {"method": "r²SCAN", "program": "our DFT code", "energy_above_hull_meV_per_atom": 28, "magnetic_order": "none"}, "run_times": {"this_property": ["Our DFT code, r²SCAN single point with Bader charges (18 atoms, 256 k-points): 15 s on 4 vCPUs (AMD EPYC)."]}}